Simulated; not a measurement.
{"formula": "NaMnAs", "space_group": "P4/nmm", "property": "Bader charges", "method": {"name": "r²SCAN, with Bader's analysis of the density", "program": "our DFT code", "known_error": "In our tests on over 100 crystals, our DFT code's and VASP's mean charges of an element differed by 0.01 e in the median, and by about 0.3 e at most, in perchlorates, where our DFT code's match a calculation with all the electrons."}, "notes": ["A Bader charge is not an oxidation state: in a salt it's usually smaller, and in an alloy it also counts how the atoms share the space.", "Our own script averages the atoms' charges, and gives any maximum of the density on a bond between two like atoms of a non-metal or metalloid to those atoms.", "The remaining notes are on the crystal's structure and ground state.", "r²SCAN can choose the wrong magnetic order, or give one to a crystal that really has none."], "caution": "The crystal's structure or ground state is in some doubt; see the notes after the results.", "values": {"mean_charges_e": {"Na": 0.83, "Mn": 0.74, "As": -1.56}, "mean_basin_volumes_Å3": {"Na": 10.1, "Mn": 14.3, "As": 37.0}}, "structure": {"origin_choice": 2, "cell": {"a": 4.178, "c": 7.042}, "sites": [["Na", "2c", 0.25, 0.25, 0.3561], ["Mn", "2a", 0.75, 0.25, 0], ["As", "2c", 0.25, 0.25, 0.7877]], "relaxed_in": "r²SCAN", "starting_structure": "a measured one from the Crystallography Open Database"}, "ground_state": {"method": "r²SCAN", "program": "our DFT code", "energy_above_hull_meV_per_atom": 0, "magnetic_order": "antiferromagnetic"}, "notes_on_the_results": {"notes": ["The remaining notes are on the crystal's structure and ground state.", "Without a U, the gap in r²SCAN of a compound with moments on an open d shell can be several times too narrow."]}, "run_times": {"this_property": ["Our DFT code, r²SCAN single point with Bader charges (6 atoms, 294 k-points, spin-polarised): 23 s on 4 vCPUs (AMD EPYC)."]}}